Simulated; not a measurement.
{"formula": "Y6PdSe5", "space_group": "C2/m", "property": "plasma frequency and Fermi velocity", "method": {"name": "r²SCAN", "program": "The DFT code and BoltzTraP2 26.3.1", "known_error": "In our tests on 28 metals, its plasma frequencies missed the measured ones by 13% in the median and were mostly too high, most of all in the magnets Fe and FeSn, at 1.7 and 2.6 times the measured."}, "notes": ["BoltzTraP2 interpolated the bands from 595 irreducible k-points. The sums over the Fermi surface are at 300 K, without spin–orbit coupling. The plasma frequency is Drude's, unscreened. All electrons are taken to have one mean free path λ, which isn't calculated. Correlations that make electrons heavier are left out."], "values": {"plasma_frequency_eV": 1.84, "rms_fermi_velocity_1e5_m_per_s": 3.32, "resistivity_times_mean_free_path_1e-16_ohm_m2": 51.3, "lowest_plasma_frequency_eV": 1.64, "highest_plasma_frequency_eV": 1.98, "resistivity_times_mean_free_path_along_best_axis_1e-16_ohm_m2": 44.8, "resistivity_times_mean_free_path_along_worst_axis_1e-16_ohm_m2": 60.5}, "structure": {"cell": {"a": 7.097, "b": 12.289, "c": 7.073, "beta": 109.75}, "sites": [["Y", "4i", 0.2415, 0, 0.7536], ["Y", "8j", 0.2404, 0.162, 0.2404], ["Pd", "2a", 0, 0, 0], ["Se", "2d", 0, 0.5, 0.5], ["Se", "4g", 0, 0.3348, 0], ["Se", "4h", 0, 0.1736, 0.5]], "relaxed_in": "r²SCAN", "starting_structure": "a calculated one from the Alexandria database"}, "ground_state": {"method": "r²SCAN", "program": "dft", "energy_above_hull_meV_per_atom": 0, "magnetic_order": "none"}, "notes_on_the_results": {"notes": ["The plasma frequency is 1.98 eV at 17° from the normal to the bc plane, 1.87 at 17° from c and 1.64 along b, with a root mean square of 1.84. On their own k-mesh, these sums have 0.28 states per eV and atom at the Fermi level.", "The resistivity times λ is 44.8 × 10⁻¹⁶ Ω m² along [101], 51.0 at 2° from [10−1] and 60.5 along b, with a harmonic mean of 51.3."]}, "run_times": {"this_property": ["r²SCAN single point with band energies, 5 runs (12 atoms, 180 k-points): from 15 s (bands at 88 k-points) to 29 s (bands at 320 k-points) on 16 vCPUs (AMD EPYC), summing to 2.0 min.", "BoltzTraP2, band interpolation and Boltzmann transport, 3 runs (12 atoms, 6 bands): from 2 s (88 irreducible k-points) to 3 s (595 irreducible k-points) on 4 vCPUs (AMD EPYC), summing to 8 s.", "Together these used 33 vCPU-minutes."]}}